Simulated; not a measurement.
{"formula": "CdZnTe2", "space_group": "I-42d", "property": "surface energy and band edges", "of": {"face": "(1 0 2)", "termination": "Te, with Cd2Zn2Te2 at 0.11 Å beneath it as cut"}, "method": {"name": "r²SCAN+rVV10 on a slab, with HSE06 for the band edges that are marked so", "program": "our DFT code", "known_error": "In our tests on ten faces, ionisation energies were on average 0.4 eV off in HSE06 and 0.8 in r²SCAN, and up to 1.1 and 1.7 too low (MgO), and seven faces' affinities 0.3 and 0.4 eV off on average, and up to 0.9 and 1.2; the surface energy is untested."}, "notes": ["The cut breaks 3.6 Cd–Te (2.82 Å) and 3.6 Zn–Te (2.64 Å) bonds per nm², for the two new faces together.", "The slab is bare and stoichiometric. A learned potential (PET-OMat) chose its cut and starting positions, from which r²SCAN+rVV10 relaxed it, with its middle held. A reconstruction may have been missed.", "The remaining notes are on the crystal's structure and ground state.", "Only estimates put some other structures of this formula higher, so one may still be lower. They rest partly on a stored DFT result in VASP's r²SCAN+rVV10, shifted by a fit to the scale of our DFT code's r²SCAN+rVV10, and partly on a structure that a learned potential relaxed, and DFT didn't.", "The gap in r²SCAN+rVV10 is typically 20 to 30% too narrow, by our tests.", "With spin–orbit coupling a gap in r²SCAN+rVV10 is usually too narrow, so it needn't be nearer the real one than the gap without."], "values": {"surface_energy_J_per_m2": 0.4, "ionisation_energy_eV": 5.45, "electron_affinity_eV": 4.01, "ionisation_energy_hse06_eV": 5.69, "electron_affinity_hse06_eV": 3.81, "gap_at_face_eV": 1.45, "tensile_surface_stress_averaged_over_directions_N_per_m": 0.3, "outer_atoms_move_out_from_slab_middle_A": {"Te": 0.21}}, "structure": {"cell": {"a": 6.321, "c": 12.476}, "sites": [["Cd", "4a", 0, 0, 0], ["Zn", "4b", 0, 0, 0.5], ["Te", "8d", 0.2745, 0.25, 0.125]], "relaxed_in": "r²SCAN+rVV10", "starting_structure": "a calculated one from the Materials Project", "slab": {"atoms": 64, "thickness_A": 17.8, "surface_cell": {"a": 6.32, "b": 17.76, "gamma": 90.0}}}, "ground_state": {"method": "r²SCAN+rVV10", "program": "our DFT code", "energy_above_hull_meV_per_atom": 4, "magnetic_order": "none"}, "notes_on_the_results": {"notes": ["The values leave out spin–orbit coupling, which takes the crystal's gap from 1.45 to 1.19 eV, and can move both band edges."]}, "run_times": {"this_property": ["The learned potential PET-OMat, first guess at the structure, which DFT may not use (8 atoms): 13 s on 4 vCPUs (Intel Xeon).", "The learned potential PET-OMat, screening and relaxations of candidate slabs, 3 runs (at most 128 atoms): from 84 s (1 face) to 3.1 min (13 faces) on 16 vCPUs, summing to 6.2 min.", "Our DFT code, r²SCAN+rVV10 relaxation in a fixed cell, 5 runs (cell with vacuum): from 33 s (24 atoms, 9 k-points, 4 steps) to 2.1 min (64 atoms, 6 k-points, 5 steps) on 16 vCPUs (AMD EPYC), summing to 6.8 min.", "Our DFT code, r²SCAN+rVV10 relaxation in a fixed cell (40 atoms, 3 k-points, cell with vacuum, 4 steps): 1.8 min on 4 vCPUs (Intel Xeon 6975P-C).", "Our DFT code, r²SCAN+rVV10 single point, 8 runs: from 14 s (8 atoms, 88 k-points) to 3.1 min (40 atoms, 8 k-points, cell with vacuum) on 4 vCPUs, summing to 11 min.", "Our DFT code, r²SCAN+rVV10 single point, 4 runs (cell with vacuum): from 19 s (48 atoms, 2 k-points) to 82 s (64 atoms, 8 k-points) on 16 vCPUs (AMD EPYC), summing to 3.5 min.", "Our DFT code, r²SCAN+rVV10 single point with band energies (40 atoms, 9 k-points, bands at 20 k-points, cell with vacuum): 5 s on one H100 GPU.", "Our DFT code, r²SCAN+rVV10 single point with band energies, 2 runs (8 atoms, bands at 1 k-point): 7 s (32 k-points) and 12 s (75 k-points) on 4 vCPUs.", "Our DFT code, r²SCAN+rVV10 single point with band energies, 2 runs (64 atoms, 8 k-points, bands at 14 k-points, cell with vacuum): 3.1 to 4.9 min each on 16 vCPUs (AMD EPYC).", "Our DFT code, HSE06 single point (8 atoms, 75 k-points): 20 s on 16 vCPUs (Intel Xeon).", "Our DFT code, HSE06 single point (24 atoms, 4 k-points, cell with vacuum): 9.6 min on 16 vCPUs (AMD EPYC).", "Our DFT code, HSE06 single point, 2 runs (2 k-points, cell with vacuum): 10 min (40 atoms) and 31 min (48 atoms) on 32 vCPUs (AMD EPYC).", "Together these used 32 vCPU-hours and 5 s of an H100.", "These runs were for 3 cuts of its faces together."]}}